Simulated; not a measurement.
{"formula": "BaZr4S8", "space_group": "R-3m", "property": "relaxed structure and formation energy", "method": {"name": "r²SCAN+rVV10", "program": "dft", "known_error": "On compounds with a large volume per atom in our tests, it missed measured formation enthalpies by 0.06 eV per atom and volumes by 1.7% on average. Its competing phases and elements may have used one too. Put on one zero, their energies agreed within 0.13 meV per atom in nine of ten, but about one magnetic run in fifty ended in another state."}, "notes": ["A learned potential took the relaxation's first steps, and DFT finished it. No distortion of lower symmetry was looked for, except any that an order of spins or orbitals brings, so the crystal may be unstable against one.", "The hull is built from a list of measured and predicted phases of these elements, in the same method. Most of those were relaxed by a learned potential and then loosely by DFT, which in a few left the potential's cell as it was.", "In our tests the cohesive energies of 22 transition metals missed by 0.4 eV per atom on average, and a compound carries its elements' errors in proportion.", "The states at the Fermi level are averaged over about 0.1 eV.", "A label such as Zr1 counts that element's sites, in the structure's order.", "The formation energy is relative to bcc Ba, ω-Zr (lower in r²SCAN+rVV10 than its usual form) and orthorhombic S₈.", "Our list of phases has no other structure of this formula, so none was compared."], "structure": {"cell": {"a": 7.285, "c": 22.595}, "sites": [["Ba", "3a", 0, 0, 0], ["Zr", "3b", 0, 0, 0.5], ["Zr", "9d", 0.5, 0, 0.5], ["S", "6c", 0, 0, 0.232], ["S", "18h", 0.1652, 0.8348, 0.5667]], "relaxed_in": "r²SCAN+rVV10", "before_relaxation": {"source": "a calculated one from the Alexandria database", "space_group": "R-3m", "cell": {"a": 7.312, "c": 23.049}, "sites": [["Ba", "3a", 0, 0, 0], ["Zr", "3b", 0, 0, 0.5], ["Zr", "9d", 0.5, 0, 0.5], ["S", "6c", 0, 0, 0.2313], ["S", "18h", 0.1653, 0.8347, 0.5662]]}}, "values": {"formation_energy_eV_per_atom": -1.953, "energy_above_hull_meV_per_atom": 22, "cohesive_energy_eV_per_atom": 5.86, "band_gap_eV": 0.0, "states_at_fermi_level_per_eV_per_atom": 0.37, "unenhanced_sommerfeld_coefficient_mJ_per_K2_per_mol_of_atoms": 0.86, "density_g_per_cm3": 3.64, "volume_Å3_per_atom": 26.63, "magnetic_order": "none", "dimensions_of_bonding": 3, "is_polar": false, "nearest_neighbours_Å": {"Zr–S": 2.57, "Ba–S": 3.1}, "neighbours": {"Ba": "6 S at 3.10 Å", "Zr1": "6 S at 2.57 Å [ZrS₆ octahedron]", "Zr2": "6 S (2 at 2.57 and 4 at 2.60 Å) [ZrS₆ octahedron]", "S1": "3 Zr at 2.57 Å", "S2": "3 Zr (1 at 2.57 and 2 at 2.60 Å) and 1 Ba at 3.10 Å"}, "shortest_distances_of_other_pairs_Å": {"Zr–Zr": 3.64}, "lowest_mixture_of_other_formulas": [{"formula": "Zr5S8", "space_group": "R-3m", "share_of_atoms": 0.5, "formation_energy_eV_per_atom": -1.872, "structure_is_by_analogy": true}, {"formula": "BaZrS3", "space_group": "Pnma", "share_of_atoms": 0.385, "formation_energy_eV_per_atom": -2.162, "structure_is_from": "the Materials Project"}, {"formula": "ZrS2", "space_group": "P-3m1", "share_of_atoms": 0.115, "formation_energy_eV_per_atom": -1.796, "structure_is_from": "the Materials Project"}], "energy_above_that_mixture_meV_per_atom": 22}, "notes_on_the_results": {"notes": ["Through its 6 S, Ba shares edges with 6 Zr, and corners with 6 Zr. Through its 6 S, Zr1 shares edges with 6 Zr, and corners with 6 Ba. Through its 6 S, Zr2 shares edges with 2 Ba and 6 Zr.", "The relaxed crystal is itself among the listed phases, one from Alexandria.", "No lower state came from starting with parallel or opposed spins. The first, coarse run had moments, which died in the relaxation."]}, "run_times": {"relaxation_and_ground_state": ["The learned potential PET-MAD, first guess at the structure, which DFT may not use (13 atoms): 15 s on 4 vCPUs (Intel Xeon).", "r²SCAN+rVV10 single point, 3 runs (13 atoms): from 11 s (100 k-points, light settings) to 12 s (25 k-points, spin-polarised) on 4 vCPUs (AMD EPYC), summing to 34 s.", "r²SCAN+rVV10 single point, 9 runs: from 6 s (13 atoms, 100 k-points, spin-polarised, light settings) to 26 s (26 atoms, 64 k-points, spin-polarised, light settings) on 16 vCPUs (AMD EPYC), summing to 1.8 min.", "r²SCAN+rVV10 relaxation, 2 runs (13 atoms, 100 k-points, spin-polarised, 5 steps): 14 to 22 s each on 16 vCPUs (AMD EPYC).", "r²SCAN+rVV10 single point with band energies (13 atoms, 196 k-points, bands at 90 k-points): 14 s on 16 vCPUs (AMD EPYC).", "Together these used 45 vCPU-minutes."]}}